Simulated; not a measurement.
{"formula": "KNd(SO4)2·H2O", "space_group": "P2_1/c", "property": "elastic stiffness", "method": {"name": "r²SCAN, from the stresses under strains of about 1% with the atoms relaxed, at 0 K", "program": "our DFT code", "known_error": "In our tests of r²SCAN on semiconductors and insulators without moments, the bulk modulus was typically 6% from the measured one (167 crystals), and the shear modulus 4%, mostly too high (57)."}, "notes": ["The constants are the independent ones, in Voigt's notation, with x along a and y in the plane of a and b.", "The first three moduli are a polycrystal's, as Hill's means of Reuss's and Voigt's bounds, and they give the sound speeds and the Debye temperature. The hydrostatic bulk modulus is a single crystal's, in the limit of zero pressure. The minimum conductivity is Cahill's estimate of what vibrations alone would carry in the same solid fully disordered, at high temperature, and isn't the crystal's.", "An elastically stable crystal can still have unstable vibrations.", "With 4f held in the core, any softening from those electrons' order or their response to a strain is left out. In our tests on 19 such crystals of trivalent lanthanides, eight of them elements, the bulk modulus was typically 4% from the measured one.", "The remaining notes are on the crystal's structure and ground state.", "Nd is calculated as trivalent, with its 4f electrons held in the core, so their moment and levels are left out. Its PAW file is pslibrary's, regenerated with an added f projector that was set by agreement with VASP.", "The gap in r²SCAN is usually too narrow, but the 4f levels that are left out, above all Pr's and Tb's, can really lie inside a wide gap, and make the real one narrower still."], "values": {"bulk_modulus_GPa": 37.1, "shear_modulus_GPa": 19.6, "young_modulus_GPa": 50.1, "poisson_ratio": 0.28, "elastically_stable": true, "elastic_constants_GPa": {"C11": 78.0, "C12": 30.3, "C13": 31.3, "C22": 41.8, "C23": 22.8, "C33": 81.7, "C44": 19.7, "C55": 26.9, "C66": 21.1, "C15": 5.3, "C25": 10.9, "C35": 6.4, "C46": 7.3}, "density_g_per_cm3": 3.37, "hydrostatic_bulk_modulus_GPa": 33.1, "bulk_modulus_bounds_GPa": [33.1, 41.1], "shear_modulus_bounds_GPa": [17.9, 21.3], "universal_anisotropy_index": 1.2, "bulk_over_shear_modulus": 1.89, "young_moduli_along_x_y_z_GPa": [52.6, 25.8, 65.3], "linear_compressibilities_along_x_y_z_per_TPa": [2.83, 21.4, 6.03], "longitudinal_sound_speed_km_per_s": 4.33, "transverse_sound_speed_km_per_s": 2.41, "mean_sound_speed_km_per_s": 2.69, "debye_temperature_K": 341, "minimum_lattice_thermal_conductivity_W_per_m_K": 0.93}, "structure": {"cell": {"a": 10.061, "b": 8.497, "c": 10.285, "beta": 118.18}, "sites": [["K", "4e", 0.2149, 0.1845, 0.1907], ["Nd", "4e", 0.2653, 0.6602, 0.0363], ["H", "4e", 0.2734, 0.5147, 0.4254], ["H", "4e", 0.4015, 0.4937, 0.5868], ["S", "4e", 0.0467, 0.6313, 0.1771], ["S", "4e", 0.4822, 0.687, 0.8923], ["O", "4e", 0.0483, 0.746, 0.0688], ["O", "4e", 0.0668, 0.7112, 0.3122], ["O", "4e", 0.0994, 0.049, 0.3868], ["O", "4e", 0.1743, 0.5211, 0.2113], ["O", "4e", 0.3027, 0.5412, 0.5278], ["O", "4e", 0.3329, 0.6082, 0.8333], ["O", "4e", 0.4036, 0.0831, 0.6128], ["O", "4e", 0.4671, 0.6742, 0.2983], ["O", "4e", 0.4755, 0.2634, 0.9555]], "relaxed_in": "r²SCAN", "starting_structure": "a calculated one from the Materials Project"}, "ground_state": {"method": "r²SCAN", "program": "our DFT code", "energy_above_hull_meV_per_atom": 2, "magnetic_order_without_4f_moments": "none"}, "run_times": {"this_property": ["Our DFT code, r²SCAN relaxation in a fixed cell for the elastic constants, 9 runs (60 atoms, 36 k-points): from 41 s (8 steps) to 3.4 min (7 steps) on 16 vCPUs, summing to 15 min."]}}